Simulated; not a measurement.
{"formula": "NbRhPt4", "space_group": "C2/m", "property": "Bader charges", "method": {"name": "r²SCAN, with Bader's analysis of the density", "program": "our DFT code", "known_error": "In our tests on over 100 crystals, our DFT code's and VASP's mean charges of an element differed by 0.01 e in the median, and by about 0.3 e at most, in perchlorates, where our DFT code's match a calculation with all the electrons."}, "notes": ["Sites are numbered by element in the order of the structure's list, and are given only where an element's atoms differ by 0.05 e or more.", "A Bader charge is not an oxidation state: in a salt it's usually smaller, and in an alloy it also counts how the atoms share the space.", "Our own script averages the atoms' charges, and gives any maximum of the density on a bond between two like atoms of a non-metal or metalloid to those atoms.", "Electrons between the atoms, as in an electride, count as an atom's unless the density has a maximum there.", "The values leave out spin–orbit coupling."], "values": {"mean_charges_e": {"Nb": 1.69, "Rh": 0.02, "Pt": -0.43}, "charges_of_unlike_sites_e": {"Pt1": -0.49, "Pt2": -0.36}, "mean_basin_volumes_Å3": {"Nb": 11.6, "Rh": 14.2, "Pt": 16.5}}, "structure": {"cell": {"a": 4.833, "b": 8.389, "c": 4.807, "beta": 109.92}, "sites": [["Nb", "2a", 0, 0, 0], ["Rh", "2d", 0, 0.5, 0.5], ["Pt", "4g", 0, 0.3359, 0], ["Pt", "4h", 0, 0.1648, 0.5]], "relaxed_in": "r²SCAN", "starting_structure": "a calculated one from the Alexandria database"}, "ground_state": {"method": "r²SCAN", "program": "our DFT code", "energy_above_hull_meV_per_atom": 45, "magnetic_order": "none"}, "notes_on_the_results": {"notes": ["The remaining notes are on the crystal's structure and ground state.", "The crystal lies 45 meV per atom above another structure of this formula, one built by analogy with a form of Ta₄NbRh, in space group Cmmm."]}, "run_times": {"this_property": ["Our DFT code, r²SCAN single point with Bader charges (6 atoms, 10×10×10 k-mesh): 60 s on 4 vCPUs (Intel Xeon)."]}}